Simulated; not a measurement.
{"formula": "GdScO3", "space_group": "Imma", "property": "Bader charges", "method": {"name": "r²SCAN, with Bader's analysis of the density", "program": "our DFT code", "known_error": "In our tests on over 100 crystals, our DFT code's and VASP's mean charges of an element differed by 0.01 e in the median, and by about 0.3 e at most, in perchlorates, where our DFT code's match a calculation with all the electrons."}, "notes": ["A Bader charge is not an oxidation state: in a salt it's usually smaller, and in an alloy it also counts how the atoms share the space.", "Our own script averages the atoms' charges, and gives any maximum of the density on a bond between two like atoms of a non-metal or metalloid to those atoms.", "The remaining notes are on the crystal's structure and ground state.", "The gap in r²SCAN is typically 20 to 30% too narrow, by our tests.", "r²SCAN can choose the wrong magnetic order, or give one to a crystal that really has none."], "structure": {"cell": {"a": 5.622, "b": 8.094, "c": 5.574}, "sites": [["Gd", "4e", 0, 0.25, 0.4702], ["Sc", "4a", 0, 0, 0], ["O", "4e", 0, 0.25, 0.8724], ["O", "8g", 0.25, 0.0737, 0.25]], "relaxed_in": "r²SCAN", "starting_structure": "a calculated one from the Open Quantum Materials Database"}, "values": {"mean_charges_e": {"Gd": 2.13, "Sc": 2.08, "O": -1.4}, "mean_basin_volumes_Å3": {"Gd": 15.1, "Sc": 8.0, "O": 13.4}}, "ground_state": {"method": "r²SCAN", "program": "our DFT code", "energy_above_hull_meV_per_atom": 54, "magnetic_order": "antiferromagnetic"}, "notes_on_the_results": {"notes": ["The remaining notes are on the crystal's structure and ground state.", "The crystal lies 54 meV per atom above another structure of this formula, a measured one (COD 1539552) in space group Pnma."]}, "run_times": {"this_property": ["Our DFT code, r²SCAN single point with Bader charges (10 atoms, 300 k-points, spin-polarised): 54 s on 4 vCPUs (AMD EPYC)."]}}